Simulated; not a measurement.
{"formula": "Sb2Te3", "space_group": "C2/m", "property": "point defect", "of": {"defect": "Cr on Sb's site", "site": ["Sb", "4i", 0.0185, 0, 0.2855]}, "method": {"name": "r²SCAN+rVV10 supercell at one k-point, searched from several starting structures in PBEsol, corrected for its size, and set against HSE06's band edges", "program": "VASP 6.6.1, with our DFT code for the band edges and the permittivity, and pydefect 0.10.1 for the correction", "known_error": "Twenty-nine levels of Ti to Cu, nearly all in tetrahedral semiconductors, were 0.2 eV from measured ones on average, but both in gaps of over 3.5 eV were 0.8 too high; formation energies were 0.5 eV off for Schottky and Frenkel pairs, nearly all in halides, and a like calculation of neutral oxygen vacancies was 0.8 eV off."}, "notes": ["Charges from +3 to −1 were calculated, in a supercell of 50 atoms whose images lie 10.2 Å apart. There, at one mean-value k-point, away from Γ, VASP relaxed 27 defect structures with PBEsol, and then, with r²SCAN+rVV10, the best at each charge that the defect held. A relaxation stops, often at its first step in the second functional, once it is predicted to gain under 4 meV more in the first or 8 meV in the second, and that gain is counted. One that runs out of steps may have up to 50 meV left. The size correction (after Kumagai and Oba) uses a static permittivity of 17 to 183 by axis, from our DFT code's perturbation theory with r²SCAN. That functional gives this crystal a direct gap of only 0.43 eV, so the permittivity is a rough one, from a coarse k-mesh that avoids the points of high symmetry. Of two sites it is on the one that is lowest at a charge of +3, by 0.09 eV in PBEsol. Its other charges were started only there, and on another site its levels may differ.", "Only the nearest neighbours are listed, so longer bonds may be left out.", "The remaining notes are on the crystal's structure and ground state.", "Without spin–orbit coupling, a narrow gap in r²SCAN+rVV10 of a compound of Sb, Te, Hg or Tl can be too wide as well as too narrow.", "With spin–orbit coupling a gap in r²SCAN+rVV10 is usually too narrow, so it needn't be nearer the real one than the gap without."], "caution": "Some of these results are doubtful; see the notes after them.", "values": {"stable_charges": null, "transition_levels": null, "formation_energy_with_fermi_level_at_valence_band_top_eV": null, "formation_energy_with_fermi_level_in_mid_gap_eV": null}, "structure": {"cell": {"a": 15.457, "b": 4.247, "c": 10.175, "beta": 95.4}, "sites": [["Sb", "4i", 0.0185, 0, 0.2855], ["Sb", "4i", 0.2352, 0, 0.6837], ["Te", "4i", 0.1698, 0, 0.1454], ["Te", "4i", 0.3638, 0, 0.5035], ["Te", "4i", 0.427, 0, 0.1381]], "relaxed_in": "r²SCAN+rVV10", "starting_structure": "a calculated one from the Materials Project"}, "ground_state": {"method": "r²SCAN+rVV10", "program": "our DFT code", "energy_above_hull_meV_per_atom": 35, "magnetic_order": "none"}, "notes_on_the_results": {"notes": ["The band edges are HSE06's, by our DFT code, 0.5 eV apart. Aligned by the mean electrostatic potential, HSE06's valence-band top lies 0.12 eV below r²SCAN+rVV10's, and its conduction-band bottom 0.09 eV above r²SCAN+rVV10's, whose gap is 0.30 eV with the supercell's settings. These values leave out spin–orbit coupling, which narrows the ground state's gap by 0.11 eV. Unless it is said below, a deep level stays put while those edges move, so its depth changes by that edge's shift.", "The defect's levels aren't settled, since at a charge of +3 the whole cell rearranged. Started from the same rearrangement, the perfect supercell gains nothing that matters in PBEsol, so the rearrangement is the defect's own, and reaches too far for this cell.", "The study goes on without counting those runs of the defect, so none of the numbers below is settled. As the Fermi level rises through the gap, the defect's charge goes from +2 to 0, then −1. (+2/0) isn't settled: at a charge of +1, a further electron may well be held like the one before it, but this method can't show by how much. Whatever that state's energy, the charges +2 and 0 cross 0.09 eV above the valence-band top and 0.43 eV below the conduction-band bottom. The charge of 0 may not be stable at all, since the state at a charge of +1 may lie lower. (0/−1) lies 0.32 eV above the valence-band top and 0.19 eV below the conduction-band bottom.", "At a charge of +2, with three unpaired electrons and 84% of the atoms' spin on one Cr, it has 5 Te at 2.65 to 2.82 Å, where Sb had 5 Te at 2.85 to 3.42 Å, and lies 0.5 Å off the site. At a charge of 0, with three unpaired electrons and 84% of the atoms' spin on one Cr, it has 5 Te at 2.64 to 2.81 Å, where Sb had 5 Te at 2.85 to 3.42 Å, and lies 0.5 Å off the site. At a charge of −1, with four unpaired electrons and 88% of the atoms' spin on one Cr, it has 5 Te at 2.79 to 2.86 Å, where Sb had 5 Te at 2.85 to 3.42 Å, and lies 0.5 Å off the site.", "Formation energy, not settled: 0.72 eV with the Fermi level in mid-gap (0.55 eV at the valence-band top and 0.52 eV at the conduction-band bottom), under the conditions of growth that favour the defect most, with chemical potentials, counted from the elements at 0 K, of −1.20 eV for Cr and −0.24 eV for Sb, in equilibrium with solid CrSbTe₃ (structure by analogy). These energies put the crystal 5 meV per atom above its competing phases of other formulas, which is within the functional's error, so it is taken as level with them, which narrows the chemical potentials' range or fixes them.", "At a charge of −1 the defect can capture a hole from the valence-band top, which frees 0.32 eV. Its luminescence isn't settled, since its levels aren't, so these numbers are only for information. The atoms then move, by 3.7 amu^½ Å in mass-weighted distance, and give 0.20 eV to phonons, so the emission peaks at 0.12 eV. Of that relaxation, 0.05 eV is the correction for the cell's size, mostly for the ions' polarisation beyond it. The motion and its forces are only those within the cell. By the forces that set off that motion, the phonons' mean energy is 15 meV, and so the Huang–Rhys factor is 13. That makes the band 0.13 eV wide at half its height in the cold, and 0.24 eV at 300 K. The two states' parabolas cross 0.02 eV up, which is the classical barrier to capture without light. Any error in HSE06's gap passes into these energies.", "At a charge of +3 and +2 at least one starting structure didn't settle, or rearranged the whole cell, and is left out. Where Cr has a partly filled d or f shell, its levels are less sure, since r²SCAN misplaces such a shell.", "These further numbers aren't settled. Another state at a charge of +3 isn't counted, since the whole cell rearranged. If it is counted, then by r²SCAN+rVV10's own states, at +3, +2, +1, 0 and −1, (+2/+1) lies 1.42 eV inside the conduction band, and the uncounted state at a charge of +3 misses being stable by 0.16 eV. A carrier in a wide orbital is counted from its band edge there, and moves with it from r²SCAN to HSE06. The energy of so spread a hole depends on the cell. At its one k-point, the perfect crystal's highest filled level lies 0.26 eV below the valence-band top.", "The remaining notes are on the crystal's structure and ground state.", "The crystal lies 35 meV per atom above another structure of this formula, a measured one (COD 9007590) in space group R-3m, whose strongest bonds, judged by their lengths, form layers."]}, "run_times": {"this_property": ["Our DFT code, r²SCAN single point, 2 runs (10 atoms): 9 s (36 k-points) and 16 s (120 k-points) on 4 vCPUs (AMD EPYC).", "Our DFT code, r²SCAN single point with band energies, 4 runs (10 atoms, 81 k-points): from 7 s (bands at 68 k-points) to 13 s (bands at 132 k-points) on 16 vCPUs (AMD EPYC), summing to 39 s.", "Our DFT code, r²SCAN single point with band energies, 3 runs (10 atoms): from 7 s (60 k-points, bands at 4 k-points) to 18 s (81 k-points, bands at 30 k-points) on 4 vCPUs (AMD EPYC), summing to 38 s.", "Our DFT code, HSE06 single point with band energies (10 atoms, 60 k-points, bands at 11 k-points): 5.7 min on 16 vCPUs (AMD EPYC).", "Our DFT code, r²SCAN DFPT permittivity and Born charges with their ground state (10 atoms, 30 k-points): 2.9 min on 16 vCPUs (AMD EPYC).", "Our DFT code, r²SCAN DFPT Γ-point phonons with their ground state (10 atoms, 30 k-points): 6.9 min on 16 vCPUs (AMD EPYC).", "pydefect, finite-size charge corrections, 28 runs: 2 to 4 s each on 4 vCPUs, summing to 68 s.", "Its runs, timed or not, include those on the perfect crystal, and any on an element, but not those behind its hull of competing phases."]}}